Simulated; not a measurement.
{"formula": "GaN", "space_group": "P6_3mc", "property": "point defect", "of": {"defect": "Y on Ga's site"}, "method": {"name": "HSE06 supercell at one k-point, with the atoms relaxed from where r²SCAN left them after a search in PBEsol, and corrected for its size, with r²SCAN's changes of energy in a larger supercell of 140 atoms", "program": "VASP 6.6.1, with our DFT code for the band gap and the permittivities, and pydefect 0.10.1 for the correction", "known_error": "This sort of defect wasn't checked systematically, but donors' levels deeper than 0.1 eV were 0.3 eV from measured ones on average, and anion vacancies' 0.5 eV; those tests had no larger supercell and no relaxation in the hybrid. This method failed a later check on impurities of many sorts, though it would have passed without the cases in Ge. It missed 11 of 52 measured levels, and we allowed at most a fifth. With each missed one put at a band edge, it was off by 17% of the gap on average, and a guess of mid-gap by 24%. That leaves out 54 more, which it hadn't settled or hadn't been run for. Of the 33 in hosts other than Ge it missed 2, and was off by 9%, against that guess's 24%."}, "notes": ["Charges from +2 to −2 were calculated, in a supercell of 72 atoms whose images lie 9.5 Å apart. There, at one mean-value k-point, away from Γ, VASP relaxed 19 defect structures with PBEsol, and then, with r²SCAN, the best at each charge that the defect held. A relaxation stops, often at its first step in the second functional, once it is predicted to gain under 4 meV more in the first or 8 meV in the second, and that gain is counted. One that runs out of steps may have up to 50 meV left. The size correction (after Kumagai and Oba) uses a static permittivity of 9.6 to 10.6 by axis.", "An electron that might trap itself beside it wasn't sought. Only the nearest neighbours are listed, so longer bonds may be left out.", "The remaining notes are on the crystal's structure and ground state.", "The gap in r²SCAN is typically 20 to 30% too narrow, by our tests."], "caution": "Some of these results are doubtful; see the notes after them.", "values": {"host_band_gap_eV": 3.2, "stable_charges": [0], "transition_levels": []}, "structure": {"cell": {"a": 3.183, "c": 5.183}, "sites": [["Ga", "2b", "1/3", "2/3", 0], ["N", "2b", "1/3", "2/3", 0.3768]], "relaxed_in": "r²SCAN", "starting_structure": "a calculated one from the Materials Project"}, "ground_state": {"method": "r²SCAN", "program": "our DFT code", "energy_above_hull_meV_per_atom": 0, "magnetic_order": "none"}, "notes_on_the_results": {"notes": ["VASP then relaxed the perfect cell and two of the defect's structures in HSE06, on the same lattice. The perfect cell's atoms hardly moved. The valence-band top is the perfect cell's highest level, moved by r²SCAN's step from its k-point to the true top, and the gap of 3.2 eV is HSE06's by our DFT code.", "With r²SCAN, VASP also relaxed the states that are stable or nearly so in a larger supercell, of 140 atoms whose images lie 12.2 Å apart, and corrected them likewise. That changed their energies by −0.09 eV at 0. HSE06 wasn't run in that cell, and its energies at those charges are given the same changes.", "The defect is neutral at every Fermi level, with no level found in the gap. No positive state was found to be stable in the gap. No negative state was found to be stable in the gap.", "Counting from the valence-band top, the study from r²SCAN's energies, in the same gap, has no level in the gap.", "At a charge of 0, it has 4 N at 2.15 to 2.19 Å, where Ga had 4 N at 1.95 Å.", "The defect's own relaxation in HSE06 gained 0.02 eV at +2 and 0.02 eV at 0.", "HSE06 often makes so wide a gap too narrow, by a few tenths of an eV or, in the widest, by over 2 eV, so levels may lie further from one edge or both than is given, and one just inside the true gap may be missed.", "The functionals r²SCAN and HSE06 agree that this defect stays neutral, with no donor or acceptor level. These results aren't independent: the hybrid starts from r²SCAN's structures and spins and tries no other charge, and r²SCAN takes HSE06's band edges. The defect wasn't calculated in DD-RSH-CAM.", "Across a series of dopants on Ga's site in this crystal, r²SCAN, HSE06 and DD-RSH-CAM mostly agree on the trend of the levels that all three give as values. Among 13 dopants, 24 pairs of those levels have the same charges and lie at least 5% of the gap apart in some functional, and all three put 23 of these pairs in the same order. That leaves out any level that one of them doesn't settle, on which they may agree less. On whether a dopant can turn positive, negative, both or neither anywhere in the gap, they agree for 11 of the 13 whose stable charges all three give."]}, "run_times": {"this_property": ["Our DFT code, r²SCAN single point (4 atoms, 245 k-points): 5 s on 4 vCPUs (AMD EPYC).", "Our DFT code, HSE06 single point (4 atoms, 245 k-points): 9 s on 16 vCPUs (AMD EPYC).", "Our DFT code, r²SCAN single point with band energies (4 atoms, 486 k-points, bands at 4 k-points): 3 s on 4 vCPUs (AMD EPYC).", "Our DFT code, r²SCAN DFPT Γ-point phonons, permittivity and Born charges with their ground state (4 atoms, 486 k-points, further k-points of its own for the field's response): 17 s on 4 vCPUs (AMD EPYC).", "pydefect, finite-size charge corrections, 19 runs: 1 to 3 s each on 4 vCPUs (AMD EPYC), summing to 33 s.", "Its runs, timed or not, include those on the perfect crystal, and the semilocal search for the defect's structures."]}}